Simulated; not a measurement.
{"formula": "Ti2FeNiPd2Al2", "space_group": "P-4m2", "property": "magnetic ground state among collinear orders", "method": {"name": "r²SCAN", "program": "dft", "known_error": "On metals of V to Ni other than oxides and halides in our tests, it told rightly whether a magnet has a net moment or is an antiferromagnet in 82 of 96, made strong magnets' net moments 14% too large on average, and gave moments to 13 of 22 that have no magnetic order. Its competing phases and elements may have used any of our builds. Put on one zero, their energies agreed within 0.13 meV per atom in nine of ten, but about one magnetic run in fifty ended in another state."}, "notes": ["The moments are spins alone, and a site's is that within a sphere whose radius is about 0.4 of its atom's shortest bond.", "A label such as Pd2 counts that element's sites, in the structure's order.", "r²SCAN puts the magnetic metals Cr, Fe and Co too low in energy beside many of their compounds, so one that has been made can seem unstable, most of all where that element is among its competing phases.", "Plain r²SCAN's moments in the antiferromagnetic metals that we tested were about right where the measured ones are large, but 1 to 2 μB too high where those are about 2 μB or less. Plain r²SCAN also gives moments, small or large, to many metals that have no magnetic order."], "caution": "Some of these results are doubtful; see the notes after them.", "values": {"magnetic_order": "antiferromagnetic", "kind_of_order_is_decided_in_this_method": true, "net_moment_μB_per_formula_unit": 0.0, "site_moments_μB": {"Fe": [2.03, -2.03], "Pd2": [0.05, -0.05]}, "list_of_orders": [{"order": "the ground state's order (spins opposed in all of the Fe–Fe pairs at 4.27 Å and none at 6.07 Å)", "energy_meV_per_magnetic_atom": -37}, {"order": "spins opposed in all of the Fe–Fe pairs at 4.27 Å and all at 6.07 Å", "energy_meV_per_magnetic_atom": -4.7}, {"order": "parallel spins", "energy_meV_per_magnetic_atom": 0}, {"order": "spins opposed in none of the Fe–Fe pairs at 4.27 Å and all at 6.07 Å", "energy_meV_per_magnetic_atom": 49}]}, "structure": {"cell": {"a": 4.272, "c": 6.067}, "sites": [["Ti", "2g", 0, 0.5, 0.2493], ["Fe", "1a", 0, 0, 0], ["Ni", "1c", 0.5, 0.5, 0.5], ["Pd", "1b", 0.5, 0.5, 0], ["Pd", "1d", 0, 0, 0.5], ["Al", "2g", 0, 0.5, 0.7501]], "relaxed_in": "r²SCAN", "starting_structure": "a calculated one from the Open Quantum Materials Database"}, "ground_state": {"method": "r²SCAN", "program": "dft", "energy_above_hull_meV_per_atom": 26}, "notes_on_the_results": {"notes": ["By their coarse meshes of k-points, the list's energies can be several meV off.", "Spins are opposed in all of the Fe–Fe pairs at 4.27 Å and in none at 6.04 Å. The spins form alternating (110) layers, 3.0 Å apart.", "This is the lowest state found from 11 collinear starts. The list's distances and energies, per Fe, are from rougher runs with fewer k-points, on the structure relaxed from parallel spins. With the full k-points, and relaxed only where that promised a gain, this state lies 39 meV per Fe below parallel spins. Relaxing this order promised next to no gain, so its structure is the one to which the parallel start relaxed. The list leaves out further states, from +59 up."]}}